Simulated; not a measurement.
{"material": "amorphous SiO₂/largely crystalline HfO₂ with an oxide layer of B, at 10.9×10¹⁴ cations/cm²", "family": "thinner and thicker dipole layers between amorphous silica and largely crystalline hafnia", "design": {"dopant": "B", "codopant": null, "share": 50, "cations": 12}, "added_cations_1e14_per_cm2": {"B": 10.88}, "method": "Learned potentials made this structure. NEP89 quenched the two films, and PET-MAD relaxed them, and then, with every mass set to 25 u, melted the middle of the stack at 5000 K, held it at 3200 K for 4.5 ps, cooled it to 1400 K in 9 ps and then to 100 K, and relaxed it. r²SCAN at 500 eV (PAW, Γ point, dipole correction) then relaxed it for up to 12 steps, towards 0.12 eV/Å. Atoms tagged 0 stayed where the potentials put them, and those tagged 2 moved as one body. The undoped stacks' and crystalline oxides' values were calculated beforehand in the DFT code, with the same PAW files. A threshold shift is the vacuum step of a blank, which is the same stack with a layer of HfO₂, less this stack's. The blank's layer has as many cations as this one. What HSE06 adds to the blank is taken from a blank with eight. No cell was tested for whether bonds still join the silica to the hafnia.", "check_against_measurements": "At this dose the method failed its check. With La, Al and Y, mean shifts from the blank were 0.37 V off, where predicting no shift gives 0.29, though the three came out in the measured order. From the stack with no layer, which wasn't the check's zero, they were 0.20 V off. The measured values were interpolated or scaled from other doses, and the other elements and quantities are unchecked at this one. No measured shift was compared for B.", "limits": "There is no silicon channel, gate metal or fixed charge, and the layer was put at the interface by hand. The potentials have no explicit long-range electrostatics. PET-MAD's energies favour large dipoles more than r²SCAN's do, so it probably exaggerates differences between layers. The slab's free faces can set its gap. The melt's height is fixed by an assumed volume for each oxide, which the added thickness mostly repeats.", "note": "This is one small glass. Its step scatters from glass to glass by 0.6 to 1.2 V, depending on the layer, so only the mean of many is a prediction. A state's shares are as the DFT code divides it among the atoms, and another division would give other shares.", "zero_of_the_shifts": "The blank only adds HfO₂ to HfO₂, which should shift nothing, yet its vacuum step lies 0.41 ± 0.05 V from that of the stack with no layer, for an unknown cause. So the zero of these shifts is unsure by about that much, and those from the blank were mostly more negative than the measured ones. This layer's mean shift is negative from the blank and positive from the stack with no layer, so the calculation doesn't show which way it moves a threshold.", "threshold_shift_of_all_cells_V": {"mean": -0.184, "standard_error": 0.105, "cells": 127, "mean_from_the_stack_with_no_layer": 0.22}, "r2SCAN": {"vacuum_step_hafnia_less_silica_eV": -0.599, "slab_gap_eV": 3.894, "highest_filled_state_shares": {"O": 0.95, "Si": 0.0, "Hf": 0.05, "B": 0.0}, "lowest_empty_state_shares": {"O": 0.38, "Si": 0.03, "Hf": 0.57, "B": 0.02}, "threshold_shift_V": -0.47, "largest_force_left_eV_per_angstrom": 0.114, "dopants": {"B": {"effective_coordination_number": 3.0, "oxygen_bond_angstrom": 1.372, "share_of_its_oxygens_on_Si": 0.16, "share_of_its_oxygens_on_Hf": 0.75}}, "Si_O_Si_bridges": 41, "oxygens_on_one_Si": 14, "O_O_bonds": 0}, "HSE06_on_that_structure": {"vacuum_step_hafnia_less_silica_eV": -0.69, "slab_gap_eV": 5.004}, "structure_from_the_learned_potentials": {"cell_angstrom": [10.5, 10.5, 30.0], "elements": "O O Si O Si O Si O O O O Si O Si O O Si O O O O O O Si O O O O Si O O O Si Si Si O O Si O O Si O Si O O Si Si O O Si O Si Si O Si Si O O O O O O O O O O O Si O O Si Si O O Hf Hf O O O Hf Hf O O O O Hf Hf O Hf O Hf Hf O O O O O O O Hf Hf O O O O O O O O O Hf Hf O O O Hf Hf O O Hf O Hf O O O O Hf O Hf Hf O Hf Hf O O O O O Hf O Hf O O O O B B O O O B O B O O B B B O B B O O O O O O O O O B B O B", "tags": "000011001110110101010000001100001000010110110011101011110100011001001010111221221112122122212111212211112111122112121222212221112221122212121221111111111111111111111111111111", "positions_angstrom": [[2.664, 7.051, 7.669], [5.564, 3.476, 8.14], [6.219, 0.589, 7.17], [2.446, 10.055, 9.08], [2.336, 4.11, 14.076], [5.361, 0.787, 10.29], [6.163, 3.412, 6.639], [1.375, 8.033, 5.636], [5.146, 1.698, 15.474], [6.722, 6.559, 10.126], [7.456, 0.03, 11.007], [8.824, 4.387, 7.458], [3.764, 4.851, 14.206], [7.147, 3.066, 12.143], [7.292, 1.156, 8.282], [2.892, 1.568, 12.157], [5.41, 6.345, 6.146], [4.112, 6.904, 10.103], [6.736, 7.254, 5.837], [10.457, 9.503, 10.405], [0.376, 8.959, 7.887], [8.032, 5.595, 8.137], [9.531, 3.603, 8.698], [0.558, 3.048, 8.72], [3.46, 4.846, 8.718], [6.916, 9.828, 6.436], [3.986, 3.438, 10.654], [7.228, 2.612, 10.592], [0.179, 8.973, 6.289], [4.008, 6.889, 5.452], [3.392, 2.081, 8.74], [5.607, 4.732, 5.822], [2.55, 2.928, 11.298], [7.649, 8.38, 6.628], [3.836, 6.4, 8.596], [9.908, 4.815, 6.317], [5.872, 1.86, 6.173], [5.898, 0.718, 16.638], [5.21, 6.528, 7.745], [1.357, 7.666, 10.043], [7.037, 5.827, 13.04], [7.77, 8.082, 8.238], [5.47, 7.127, 10.953], [9.277, 7.005, 10.116], [9.162, 8.438, 5.99], [3.307, 0.58, 8.118], [7.979, 6.811, 9.185], [7.486, 0.904, 16.638], [7.634, 4.596, 12.142], [0.934, 4.253, 6.212], [5.804, 2.865, 13.024], [4.21, 3.451, 9.004], [6.933, 1.172, 9.903], [6.7, 5.153, 14.47], [1.142, 9.134, 9.287], [5.864, 10.214, 11.445], [0.987, 2.714, 5.59], [1.074, 4.893, 14.689], [1.383, 4.032, 7.741], [1.86, 5.415, 5.578], [4.829, 0.07, 7.866], [1.292, 2.934, 10.194], [5.65, 6.404, 12.396], [2.594, 0.757, 6.663], [7.766, 3.491, 6.658], [8.177, 6.978, 13.033], [0.278, 0.039, 5.782], [2.464, 6.873, 6.049], [5.303, 0.037, 12.913], [0.528, 1.597, 7.972], [10.42, 7.892, 10.838], [1.073, 1.298, 6.442], [4.702, 3.707, 20.819], [4.402, 5.507, 18.551], [8.623, 5.793, 20.518], [2.468, 8.855, 24.127], [0.997, 8.858, 22.734], [5.223, 0.82, 18.1], [8.968, 8.866, 22.527], [2.47, 1.853, 24.127], [9.465, 8.943, 20.116], [9.393, 1.781, 18.584], [7.704, 7.555, 20.228], [1.322, 0.106, 24.548], [5.524, 9.68, 16.19], [2.469, 5.351, 24.125], [10.386, 3.604, 23.012], [9.955, 6.623, 14.524], [7.722, 5.356, 24.111], [3.767, 7.104, 24.497], [5.132, 7.105, 23.022], [4.682, 1.798, 19.765], [3.766, 0.104, 24.502], [5.003, 7.131, 20.848], [9.096, 9.419, 18.183], [3.041, 9.256, 18.56], [8.969, 1.855, 22.529], [2.519, 10.231, 14.579], [1.0, 5.354, 22.728], [5.13, 0.105, 23.024], [3.826, 5.492, 20.487], [5.235, 4.459, 16.726], [10.088, 0.219, 20.9], [5.517, 7.325, 16.172], [3.714, 8.859, 22.541], [2.705, 4.604, 17.081], [10.127, 7.056, 20.903], [0.822, 3.406, 18.555], [2.664, 2.688, 14.958], [6.244, 8.856, 22.728], [5.133, 3.604, 23.021], [2.286, 2.481, 17.144], [0.064, 3.347, 20.84], [6.246, 1.853, 22.735], [8.13, 3.68, 20.733], [10.387, 7.105, 23.01], [6.085, 8.876, 20.196], [9.019, 7.108, 24.479], [6.576, 0.103, 24.546], [7.721, 8.856, 24.113], [8.972, 5.357, 22.526], [6.19, 6.102, 17.574], [1.322, 3.605, 24.548], [9.017, 0.108, 24.49], [3.718, 1.852, 22.541], [2.376, 7.065, 19.204], [9.409, 0.307, 16.889], [1.963, 4.66, 20.062], [7.724, 1.854, 24.117], [10.384, 0.108, 23.014], [3.766, 3.601, 24.497], [3.814, 0.976, 13.791], [8.616, 1.538, 20.459], [6.246, 5.356, 22.727], [6.577, 3.609, 24.542], [1.324, 7.102, 24.543], [7.637, 10.246, 20.309], [9.017, 3.607, 24.482], [1.336, 5.712, 18.179], [3.718, 5.351, 22.541], [5.303, 3.832, 14.774], [1.0, 1.856, 22.732], [6.578, 7.107, 24.541], [3.948, 3.113, 18.238], [0.598, 9.867, 16.078], [9.518, 7.034, 13.312], [8.726, 1.328, 13.813], [2.685, 1.158, 18.961], [9.279, 3.794, 17.241], [6.909, 4.963, 19.318], [1.82, 10.216, 15.744], [8.072, 5.837, 17.09], [0.956, 3.72, 19.965], [2.614, 0.379, 16.82], [0.696, 6.393, 16.485], [9.01, 5.053, 17.641], [4.084, 4.412, 17.661], [7.098, 3.705, 19.837], [0.311, 2.011, 16.792], [2.786, 0.04, 18.195], [2.056, 8.431, 19.109], [5.526, 8.703, 11.133], [0.859, 8.885, 19.377], [9.162, 0.547, 14.665], [6.648, 2.449, 19.545], [8.326, 2.172, 12.947], [5.052, 0.058, 20.789], [10.405, 7.57, 12.416], [9.766, 5.557, 18.75], [5.914, 8.284, 18.226], [0.443, 5.997, 15.206], [5.614, 8.498, 16.836], [2.022, 3.9, 12.505], [10.098, 2.77, 17.817]]}, "structure_after_r2SCAN": {"cell_angstrom": [10.5, 10.5, 30.0], "elements": "O O Si O Si O Si O O O O Si O Si O O Si O O O O O O Si O O O O Si O O O Si Si Si O O Si O O Si O Si O O Si Si O O Si O Si Si O Si Si O O O O O O O O O O O Si O O Si Si O O Hf Hf O O O Hf Hf O O O O Hf Hf O Hf O Hf Hf O O O O O O O Hf Hf O O O O O O O O O Hf Hf O O O Hf Hf O O Hf O Hf O O O O Hf O Hf Hf O Hf Hf O O O O O Hf O Hf O O O O B B O O O B O B O O B B B O B B O O O O O O O O O B B O B", "tags": "000011001110110101010000001100001000010110110011101011110100011001001010111221221112122122212111212211112111122112121222212221112221122212121221111111111111111111111111111111", "positions_angstrom": [[2.664, 7.051, 7.669], [5.564, 3.476, 8.14], [6.219, 0.589, 7.17], [2.446, 10.055, 9.08], [2.331, 4.341, 13.88], [5.39, 1.007, 10.267], [6.163, 3.412, 6.639], [1.375, 8.033, 5.636], [5.061, 2.15, 15.332], [6.67, 6.662, 10.078], [7.462, 0.242, 11.046], [8.824, 4.387, 7.458], [3.801, 5.001, 13.876], [7.34, 3.381, 11.961], [7.292, 1.156, 8.282], [2.888, 1.692, 12.184], [5.41, 6.345, 6.146], [4.074, 7.0, 10.069], [6.736, 7.254, 5.837], [10.426, 9.553, 10.352], [0.376, 8.959, 7.887], [8.032, 5.595, 8.137], [9.531, 3.603, 8.698], [0.558, 3.048, 8.72], [3.46, 4.846, 8.718], [6.916, 9.828, 6.436], [3.991, 3.473, 10.644], [7.324, 2.828, 10.438], [0.179, 8.973, 6.289], [4.008, 6.889, 5.452], [3.392, 2.081, 8.74], [5.607, 4.732, 5.822], [2.538, 2.995, 11.265], [7.649, 8.38, 6.628], [3.836, 6.4, 8.596], [9.908, 4.815, 6.317], [5.872, 1.86, 6.173], [5.868, 1.185, 16.46], [5.21, 6.528, 7.745], [1.334, 7.699, 10.036], [7.059, 6.133, 12.894], [7.77, 8.082, 8.238], [5.439, 7.321, 10.87], [9.266, 7.019, 10.12], [9.162, 8.438, 5.99], [3.307, 0.58, 8.118], [7.972, 6.818, 9.182], [7.438, 1.41, 16.306], [7.707, 4.944, 11.957], [0.934, 4.253, 6.212], [6.062, 3.097, 12.895], [4.21, 3.451, 9.004], [6.969, 1.341, 9.889], [6.796, 5.45, 14.327], [1.132, 9.158, 9.278], [5.856, 10.398, 11.407], [0.987, 2.714, 5.59], [1.142, 5.236, 14.467], [1.383, 4.032, 7.741], [1.86, 5.415, 5.578], [4.829, 0.07, 7.866], [1.291, 2.914, 10.169], [5.623, 6.663, 12.336], [2.594, 0.757, 6.663], [7.766, 3.491, 6.658], [8.117, 7.356, 12.878], [0.278, 0.039, 5.782], [2.464, 6.873, 6.049], [5.257, 0.183, 12.864], [0.528, 1.597, 7.972], [10.396, 7.955, 10.806], [1.073, 1.298, 6.442], [4.727, 4.44, 20.483], [4.326, 6.084, 18.166], [8.576, 6.516, 20.16], [2.459, 9.6, 23.766], [0.989, 9.604, 22.372], [5.284, 1.233, 17.961], [8.96, 9.612, 22.165], [2.461, 2.599, 23.765], [9.439, 9.649, 19.837], [9.3, 2.434, 18.232], [7.656, 8.287, 19.923], [1.314, 0.852, 24.186], [5.38, 10.224, 15.866], [2.46, 6.097, 23.763], [10.377, 4.35, 22.65], [9.78, 6.681, 14.389], [7.714, 6.102, 23.75], [3.758, 7.849, 24.135], [5.123, 7.851, 22.66], [4.665, 2.5, 19.551], [3.757, 0.85, 24.141], [4.97, 7.871, 20.461], [8.992, 10.004, 17.91], [3.13, 9.82, 18.512], [8.96, 2.601, 22.168], [2.498, 10.376, 14.536], [0.992, 6.099, 22.367], [5.121, 0.851, 22.662], [3.817, 6.234, 20.126], [5.205, 4.95, 16.401], [10.065, 0.964, 20.536], [5.437, 7.86, 15.749], [3.706, 9.605, 22.18], [2.684, 5.066, 16.76], [10.093, 7.754, 20.542], [0.797, 3.979, 18.241], [2.582, 2.958, 14.804], [6.236, 9.602, 22.366], [5.124, 4.35, 22.659], [2.265, 2.958, 16.933], [-0.01, 4.051, 20.492], [6.238, 2.599, 22.373], [8.041, 4.408, 20.411], [10.379, 7.851, 22.648], [6.041, 9.617, 19.738], [9.011, 7.854, 24.118], [6.568, 0.849, 24.184], [7.713, 9.602, 23.751], [8.964, 6.103, 22.165], [6.145, 6.632, 17.142], [1.313, 4.351, 24.186], [9.009, 0.854, 24.128], [3.71, 2.598, 22.179], [2.296, 7.641, 18.969], [9.375, 0.855, 16.629], [1.99, 5.216, 19.73], [7.715, 2.6, 23.756], [10.375, 0.854, 22.653], [3.758, 4.346, 24.135], [3.811, 1.118, 13.816], [8.561, 2.26, 20.133], [6.238, 6.102, 22.365], [6.568, 4.354, 24.181], [1.316, 7.848, 24.181], [7.604, 10.969, 19.971], [9.008, 4.352, 24.121], [1.358, 6.254, 17.859], [3.71, 6.097, 22.179], [5.378, 4.121, 14.534], [0.992, 2.602, 22.37], [6.57, 7.853, 24.179], [3.976, 3.634, 17.936], [0.55, 10.3, 16.003], [9.442, 7.251, 13.223], [8.915, 1.695, 13.533], [2.708, 1.738, 18.76], [9.334, 4.43, 16.85], [6.846, 5.683, 18.967], [1.791, 10.559, 15.68], [8.052, 6.429, 16.765], [0.932, 4.342, 19.635], [2.586, 0.818, 16.686], [0.807, 6.91, 16.13], [9.024, 5.673, 17.293], [4.06, 4.932, 17.33], [7.024, 4.425, 19.498], [0.287, 2.548, 16.495], [2.825, 0.574, 18.068], [2.039, 9.028, 18.903], [5.515, 8.912, 10.953], [0.85, 9.559, 19.057], [9.227, 0.876, 14.402], [6.596, 3.164, 19.173], [8.651, 2.595, 12.667], [5.051, 0.761, 20.51], [10.416, 7.726, 12.392], [9.774, 6.178, 18.4], [5.902, 8.796, 17.808], [0.454, 6.299, 14.966], [5.54, 9.008, 16.451], [1.938, 4.047, 12.35], [10.064, 3.363, 17.463]]}, "run_times": ["melt and quench of 2 cells with the learned potential PET-MAD, 64 runs (174 atoms): 2,327 to 4,877 s each on 4 vCPUs (AMD EPYC, Intel Xeon).", "r²SCAN relaxation, 128 runs (174 atoms): 106 to 581 s each on 16 vCPUs (AMD EPYC, Intel Xeon).", "HSE06 single point, 4 runs (174 atoms): 406 to 969 s each on 16 vCPUs (AMD EPYC, Intel Xeon)."]}